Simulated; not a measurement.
{"formula": "Sb2Se3", "space_group": "P2_1/c", "property": "Mössbauer parameters", "of": {"nucleus": "121Sb"}, "method": {"name": "r²SCAN+rVV10", "program": "dft", "known_error": "In our tests its isomer shifts missed 16 measured ones by 0.5 mm/s on average, and its quadrupole couplings missed 83 measured ones of various elements, three of them Sb's, by 10% in the median."}, "notes": ["The parameters are for atoms at rest. Velocities are for the γ ray of 37.13 keV. The coupling is eQVzz, for the ground level's tabulated quadrupole moment Q of −543 mb (Stone, IAEA, INDC(NDS)-0833, 2021). A site's number counts its element's sites in the structure's order.", "The isomer shift is against InSb, from the density at the nucleus by a straight line that is fitted to the measured shifts of 16 sites. In our tests that line put InSb itself at +0.47 mm/s, and not at zero. How well it ranks similar crystals hasn't been tested.", "Spin–orbit coupling is left out, which can move the gradients at and beside Sb. In our tests it moved some heavy elements' by next to nothing, and Bi's in Bi₂Se₃ by over half.", "The remaining notes are on the crystal's structure and ground state.", "Without spin–orbit coupling, a narrow gap in r²SCAN+rVV10 of a compound of Sb, Te, Hg or Tl can be too wide as well as too narrow."], "caution": "The crystal's structure or ground state is in some doubt; see the notes after the results.", "structure": {"cell": {"a": 4.282, "b": 10.232, "c": 13.724, "beta": 107.64}, "sites": [["Sb", "4e", 0.0932, 0.1746, 0.4886], ["Sb", "4e", 0.3639, 0.1816, 0.76], ["Se", "4e", 0.0968, 0.606, 0.6015], ["Se", "4e", 0.3455, 0.0909, 0.345], ["Se", "4e", 0.4089, 0.7021, 0.3798]], "relaxed_in": "r²SCAN+rVV10", "starting_structure": "a calculated one from the Open Quantum Materials Database"}, "values": {"sites": {"Sb1": {"isomer_shift_mm_per_s": -4.54, "quadrupole_coupling_mm_per_s": 9.56, "Vzz_1e21_V_per_m2": -21.8, "asymmetry": 0.14, "Vzz_axis": "at 38° to its shortest bond (to Se)"}, "Sb2": {"isomer_shift_mm_per_s": -5.06, "quadrupole_coupling_mm_per_s": 7.99, "Vzz_1e21_V_per_m2": -18.2, "asymmetry": 0.27, "Vzz_axis": "at 53° to its shortest bond (to Se)"}}, "mean_isomer_shift_mm_per_s": -4.8}, "ground_state": {"method": "r²SCAN+rVV10", "program": "dft", "energy_above_hull_meV_per_atom": 25, "magnetic_order": "none"}, "notes_on_the_results": {"notes": ["By Löwdin's projections, Sb1's valence shell holds 1.84 s and 2.60 p electrons, of which the p orbital along the axis of Vzz holds 1.01 electrons, and the two across it 0.80 each on average; Sb2's valence shell holds 1.86 s and 2.55 p electrons, of which the p orbital along the axis of Vzz holds 0.98 electrons, and the two across it 0.78 each on average. These counts move charge from anions to cations, so they compare only between sites with like neighbours, and to about 0.03 electron. In our tests such counts followed large changes of a gradient, but not always those of about 10%. In a few test crystals an s electron was worth about −19 mm/s of shift, and a p electron +1.", "The remaining notes are on the crystal's structure and ground state.", "The crystal lies 25 meV per atom above another structure of this formula, a measured one (COD 1537807) in space group Pnma, whose strongest bonds, judged by their lengths, form chains."]}, "run_times": {"this_property": ["r²SCAN+rVV10 single point with electric field gradients (20 atoms, 72 k-points): 14 s on 16 vCPUs (AMD EPYC).", "r²SCAN+rVV10 single point (20 atoms, 72 k-points): 27 s on 16 vCPUs (AMD EPYC).", "Together these used 11 vCPU-minutes."]}}